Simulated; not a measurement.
{"formula": "NiAl2S4", "space_group": "R-3m", "property": "altermagnetism and spin splitting", "method": {"name": "r²SCAN+rVV10", "program": "dft", "known_error": "Its classing of a given order agreed with a second analysis for all 137 antiferromagnets in our tests, so it is as sure as the calculated order and structure."}, "notes": ["These values belong to the calculated collinear order, which may well not be the real one, and another order would have others.", "The remaining notes are on the crystal's structure and ground state.", "Without a U, the gap in r²SCAN+rVV10 of a compound with moments on an open d shell can be several times too narrow.", "r²SCAN+rVV10 can choose the wrong magnetic order, or give one to a crystal that really has none."], "caution": "The crystal's structure or ground state is in some doubt; see the notes after the results.", "values": {"is_altermagnet": false, "largest_spin_moment_within_a_sphere_μB": 1.42}, "structure": {"cell": {"a": 3.598, "c": 36.116}, "sites": [["Ni", "3a", 0, 0, 0], ["Al", "6c", 0, 0, 0.2394], ["S", "6c", 0, 0, 0.1215], ["S", "6c", 0, 0, 0.2996]], "relaxed_in": "r²SCAN+rVV10", "starting_structure": "a calculated one from the Alexandria database"}, "ground_state": {"method": "r²SCAN+rVV10", "program": "dft", "energy_above_hull_meV_per_atom": 14, "magnetic_order": "antiferromagnetic"}, "notes_on_the_results": {"notes": ["In the calculated order, spins are opposed in 1/3 of the Ni–Ni pairs at 3.60 Å. The real crystal's pattern can be another.", "It isn't an altermagnet, since a translation takes one spin's atoms to the other's, which makes the two spins' bands the same at every k-point. None of the orders that were searched is one.", "The remaining notes are on the crystal's structure and ground state.", "A non-collinear magnetic order, of which none was calculated, is likely to be lower.", "In its magnetic order, a distortion shifts atoms by up to 0.01 Å, which is averaged out in the structure that is given."]}}